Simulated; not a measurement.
{"formula": "TaGeAs", "space_group": "P4/nmm", "property": "Bader charges", "method": {"name": "r²SCAN, with Bader's analysis of the density", "program": "our DFT code", "known_error": "In our tests on over 100 crystals, our DFT code's and VASP's mean charges of an element differed by 0.01 e in the median, and by about 0.3 e at most, in perchlorates, where our DFT code's match a calculation with all the electrons."}, "notes": ["A Bader charge is not an oxidation state: in a salt it's usually smaller, and in an alloy it also counts how the atoms share the space.", "Our own script averages the atoms' charges, and gives any maximum of the density on a bond between two like atoms of a non-metal or metalloid to those atoms.", "Electrons between the atoms, as in an electride, count as an atom's unless the density has a maximum there.", "The values leave out spin–orbit coupling."], "values": {"mean_charges_e": {"Ta": 1.34, "Ge": -0.46, "As": -0.88}, "mean_basin_volumes_Å3": {"Ta": 14.1, "Ge": 16.5, "As": 20.2}}, "structure": {"origin_choice": 2, "cell": {"a": 3.588, "c": 7.89}, "sites": [["Ta", "2c", 0.25, 0.25, 0.2622], ["Ge", "2a", 0.75, 0.25, 0], ["As", "2c", 0.25, 0.25, 0.6102]], "relaxed_in": "r²SCAN", "starting_structure": "a calculated one, made by putting other elements into a structure from the Materials Project or the Crystallography Open Database and relaxing it with the learned potential PET-OMat"}, "ground_state": {"method": "r²SCAN", "program": "our DFT code", "energy_above_hull_meV_per_atom": 33, "magnetic_order": "none"}, "run_times": {"this_property": ["Our DFT code, r²SCAN single point with Bader charges (6 atoms, 968 k-points): 18 s on 4 vCPUs (AMD EPYC)."]}}